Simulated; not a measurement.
{"series": "Ions by the loss of CO from Co(CO)ₙ, in the gas", "what_changes": "the number of CO ligands, n", "about": "These values are gathered from the members' own records, and the series may have further members that aren't given here. A pair of members is compared in the methods that have both. The methods disagree on it if two put it in opposite orders, each by more than any stated margin, and it's otherwise too close to tell if one is within that margin. Signs are counted likewise. A percentage is null where the mean size is within the margin. Agreement between methods doesn't show that they're right.", "quantities": [{"quantity": "the threshold at 0 K of dissociative ionisation, in eV", "methods_and_checks": ["A threshold is the least energy that an electron has to bring for the parts at rest, with no barrier or resonance calculated, and a negative one means that the step gives out energy. Single points in PySCF, in a triple-zeta basis with diffuse functions (quadruple zeta for CCSD(T)), on ωB97X-D3(BJ) structures, with a shared spin–orbit shift and, unless the value is vertical, zero-point energy. A member may never have been made. Each ion has the lowest form that any start reached. Other isomers weren't searched for, and may lie lower. The check that follows covers only the members that are marked as within it. On 16 measured thresholds of dissociative ionisation (of halomethanes, three hydrides and three carbonyls), ωB97M-V is off by a mean of 0.25 eV (2.1%), which passes the limit of 3% that was set beforehand, as do its trends."], "members": [{"member": "e⁻ + Co(CO) → Co⁺ + CO + 2 e⁻", "note": "ωB97M-V is 0.47 eV from CCSD(T) for this value, so the main value is unsure. CCSD(T) is unsure, since its triples move it by 0.80 eV for this value. Its own record has more doubts.", "ωB97M-V": 8.25, "PBE0-D3(BJ)": 8.7, "r²SCAN-D4": 9.58, "B2GP-PLYP-D3(BJ)": 8.42, "CCSD(T)": 8.72}, {"member": "e⁻ + Co(CO)2 → Co(CO)⁺ + CO + 2 e⁻", "note": "ωB97M-V is 0.67 eV from CCSD(T) for this value, so the main value is unsure. CCSD(T) is unsure, since its triples move it by 1.09 eV for this value. Its own record has more doubts.", "ωB97M-V": 8.21, "PBE0-D3(BJ)": 8.61, "r²SCAN-D4": 9.32, "B2GP-PLYP-D3(BJ)": 9.48, "CCSD(T)": 8.88}, {"member": "e⁻ + Co(CO)3 → Co(CO)2⁺ + CO + 2 e⁻", "note": "ωB97M-V is 0.59 eV from CCSD(T) for this value, so the main value is unsure. CCSD(T) is unsure, since its triples move it by 0.97 eV for this value. Its own record has more doubts.", "ωB97M-V": 7.79, "PBE0-D3(BJ)": 8.28, "r²SCAN-D4": 9.08, "B2GP-PLYP-D3(BJ)": 8.06, "CCSD(T)": 8.38}, {"member": "e⁻ + Co(CO)4 → Co(CO)3⁺ + CO + 2 e⁻", "note": "ωB97M-V lies 0.55 eV outside the other functionals' range for this value, so the main value is unsure. In smaller compounds of transition metals where it did so, CCSD(T) usually lay towards the others. In the reference determinant of B2GP-PLYP-D3(BJ), Co(CO)4 is a mixture of spins (⟨S²⟩ is 1.35, against 0.75 for a pure doublet), which makes B2GP-PLYP-D3(BJ) less sure.", "ωB97M-V": 7.93, "PBE0-D3(BJ)": 8.47, "r²SCAN-D4": 9.37, "B2GP-PLYP-D3(BJ)": 8.74}], "agreement": {"margin": 0.05, "all methods": {"on_each_member's_sign": {"agree": 4, "disagree": 0}, "on_each_pair's_order": {"agree": 3, "disagree": 2, "too_close_to_tell": 1}}, "PBE0-D3(BJ) against ωB97M-V": {"on_each_member's_sign": {"agree": 4, "disagree": 0}, "on_each_pair's_order": {"agree": 5, "disagree": 0, "too_close_to_tell": 1}, "mean_difference": 0.47, "mean_absolute_difference_as_percent_of_the_mean_size": 5.8, "mean_absolute_difference_in_changes_between_members_as_percent_of_their_mean_size": 27.7}, "r²SCAN-D4 against ωB97M-V": {"on_each_member's_sign": {"agree": 4, "disagree": 0}, "on_each_pair's_order": {"agree": 4, "disagree": 0, "too_close_to_tell": 2}, "mean_difference": 1.29, "mean_absolute_difference_as_percent_of_the_mean_size": 16.1, "mean_absolute_difference_in_changes_between_members_as_percent_of_their_mean_size": 62.0}, "B2GP-PLYP-D3(BJ) against ωB97M-V": {"on_each_member's_sign": {"agree": 4, "disagree": 0}, "on_each_pair's_order": {"agree": 4, "disagree": 1, "too_close_to_tell": 1}, "mean_difference": 0.63, "mean_absolute_difference_as_percent_of_the_mean_size": 7.8, "mean_absolute_difference_in_changes_between_members_as_percent_of_their_mean_size": 231.3}, "CCSD(T) against ωB97M-V": {"on_each_member's_sign": {"agree": 3, "disagree": 0}, "on_each_pair's_order": {"agree": 2, "disagree": 0, "too_close_to_tell": 1}, "mean_difference": 0.577, "mean_absolute_difference_as_percent_of_the_mean_size": 7.1, "mean_absolute_difference_in_changes_between_members_as_percent_of_their_mean_size": 43.5}}}, {"quantity": "the threshold at 0 K of dissociative attachment, with the electron on what remains, in eV", "methods_and_checks": ["A threshold is the least energy that an electron has to bring for the parts at rest, with no barrier or resonance calculated, and a negative one means that the step gives out energy. Single points in PySCF, in a triple-zeta basis with diffuse functions (quadruple zeta for CCSD(T)), on ωB97X-D3(BJ) structures, with a shared spin–orbit shift and, unless the value is vertical, zero-point energy. A member may never have been made. Each ion has the lowest form that any start reached. Other isomers weren't searched for, and may lie lower. Thresholds of attachment aren't checked against measurements."], "members": [{"member": "e⁻ + Co(CO) → Co⁻ + CO", "note": "In ωB97M-V, Co(CO) is a mixture of spins (⟨S²⟩ is 0.99, against 0.75 for a pure doublet), and no energy is corrected for that.", "ωB97M-V": 0.0, "PBE0-D3(BJ)": 0.21, "r²SCAN-D4": 0.69, "B2GP-PLYP-D3(BJ)": 0.13, "CCSD(T)": 0.26}, {"member": "e⁻ + Co(CO)2 → Co(CO)⁻ + CO", "note": "The double hybrid lies 0.97 eV outside the other functionals' range for this value. Either side may be wrong, as where one determinant describes a species badly. In the reference determinant of B2GP-PLYP-D3(BJ), Co(CO)2 is a mixture of spins (⟨S²⟩ is 0.92, against 0.75 for a pure doublet), which makes B2GP-PLYP-D3(BJ) less sure. Its own record has more doubts.", "ωB97M-V": 0.98, "PBE0-D3(BJ)": 1.01, "r²SCAN-D4": 1.05, "B2GP-PLYP-D3(BJ)": 2.02, "CCSD(T)": 0.97}, {"member": "e⁻ + Co(CO)3 → Co(CO)2⁻ + CO", "note": "The methods disagree on the spin of Co(CO)2⁻: the triplet is lower in B2GP-PLYP-D3(BJ), by up to 0.11 eV. The relaxed Co(CO)2⁻ is taken as the singlet in every method. In the reference determinant of CCSD(T), Co(CO)3 is a mixture of spins (⟨S²⟩ is 1.08, against 0.75 for a pure doublet), which makes CCSD(T) and B2GP-PLYP-D3(BJ) less sure. Its own record has more doubts.", "ωB97M-V": 0.45, "PBE0-D3(BJ)": 0.55, "r²SCAN-D4": 0.71, "B2GP-PLYP-D3(BJ)": 0.77, "CCSD(T)": 0.61}, {"member": "e⁻ + Co(CO)4 → Co(CO)3⁻ + CO", "note": "The double hybrid lies 2.67 eV outside the other functionals' range for this value. Either side may be wrong, as where one determinant describes a species badly. In the reference determinant of B2GP-PLYP-D3(BJ), Co(CO)4 is a mixture of spins (⟨S²⟩ is 1.35, against 0.75 for a pure doublet), which makes B2GP-PLYP-D3(BJ) less sure.", "ωB97M-V": -0.2, "PBE0-D3(BJ)": -0.27, "r²SCAN-D4": -0.56, "B2GP-PLYP-D3(BJ)": -3.23}], "agreement": {"margin": 0.05, "all methods": {"on_each_member's_sign": {"agree": 3, "disagree": 0, "too_close_to_tell": 1}, "on_each_pair's_order": {"agree": 5, "disagree": 0, "too_close_to_tell": 1}}, "PBE0-D3(BJ) against ωB97M-V": {"on_each_member's_sign": {"agree": 3, "disagree": 0, "too_close_to_tell": 1}, "on_each_pair's_order": {"agree": 6, "disagree": 0}, "mean_difference": 0.0675, "mean_absolute_difference_as_percent_of_the_mean_size": 25.2, "mean_absolute_difference_in_changes_between_members_as_percent_of_their_mean_size": 22.8}, "r²SCAN-D4 against ωB97M-V": {"on_each_member's_sign": {"agree": 3, "disagree": 0, "too_close_to_tell": 1}, "on_each_pair's_order": {"agree": 5, "disagree": 0, "too_close_to_tell": 1}, "mean_difference": 0.165, "mean_absolute_difference_as_percent_of_the_mean_size": 84.7, "mean_absolute_difference_in_changes_between_members_as_percent_of_their_mean_size": 83.7}, "B2GP-PLYP-D3(BJ) against ωB97M-V": {"on_each_member's_sign": {"agree": 3, "disagree": 0, "too_close_to_tell": 1}, "on_each_pair's_order": {"agree": 6, "disagree": 0}, "mean_difference": -0.385, "mean_absolute_difference_as_percent_of_the_mean_size": 277.3, "mean_absolute_difference_in_changes_between_members_as_percent_of_their_mean_size": 310.8}, "CCSD(T) against ωB97M-V": {"on_each_member's_sign": {"agree": 2, "disagree": 0, "too_close_to_tell": 1}, "on_each_pair's_order": {"agree": 3, "disagree": 0}, "mean_difference": 0.137, "mean_absolute_difference_as_percent_of_the_mean_size": 30.1, "mean_absolute_difference_in_changes_between_members_as_percent_of_their_mean_size": 27.6}}}]}